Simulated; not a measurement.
{"material": "β-Al₀.₇₅In₀.₂₅GaO₃/β-Al₀.₅Ga₁.₅O₃ on β-Al₀.₅Ga₁.₅O₃(010)", "family": "junctions of β-Ga₂O₃'s alloys", "design": {"substrate": "beta-Al0.5Ga1.5O3", "face": "010", "first": "beta-Al0.75In0.25GaO3", "second": "beta-Al0.5Ga1.5O3"}, "junction": "β-Al₀.₇₅In₀.₂₅GaO₃/β-Al₀.₅Ga₁.₅O₃ on β-Al₀.₅Ga₁.₅O₃(010)", "structure": "β-gallia", "substrate": "β-Al₀.₅Ga₁.₅O₃", "face": "(010)", "method": {"program": "dft", "version": "0.2.0 for most permittivities and relaxations of superlattices", "settings": "PAW at 520 eV. Each layer is relaxed in r²SCAN as a strained bulk crystal. Its band edges are those of a dielectric-dependent hybrid, which is PBE0 with its share of exact exchange set once to the inverse of the layer's electronic permittivity in r²SCAN. r²SCAN adds the shifts from a finer k-mesh and from spin–orbit coupling. The potentials at the atoms of an r²SCAN superlattice line up the two layers, whose middles are held while the interfaces relax, and the barriers are the mean of its two interfaces'."}, "check_against_measurements": {"summary": "The barrier for electrons was compared with 10 measured junctions of β-(Al,Ga)₂O₃ on β-Ga₂O₃ (Bhuiyan et al., 2020, 2021 and 2023; Wakabayashi et al., 2018), each a valence offset from photoemission plus measured gaps, with up to 52% Al, which was rounded to eighths. Its mean error was 0.07 eV in a value and 0.12 eV in a change between two junctions, but nine of the ten come from one laboratory and are uncertain by 0.15 to 0.2 eV, and four are on (100), which isn't offered here since its calculated value depends by up to 0.2 eV on where the alloy's cell is cut. The barrier for holes, on which the type of alignment rests, failed its check, and the face's effect, alloys with In or more Al, other substrates and the gaps are unchecked.", "properties": {"barrier for electrons": {"bar": "met", "least_change_taken_as_resolved": "0.2 eV"}}, "failed": {"barrier for holes": "an error in a change of 0.133 eV, against a bar of 0.06 and 0.125 for predicting no change"}}, "warnings": "An alloy is one small ordered cell, the interfaces are undoped, and the atoms don't vibrate. Whether a layer could be grown, or would relax its strain, separate or take another structure, is untested.", "definitions": "The barrier for electrons is the second layer's conduction edge less the first's, and that for holes is the first's valence edge less the second's. Of the four methods, the last is the result, and the only one that the check against measurements speaks of. The substrate only sets the lattice in the plane. Strain is positive under tension, against a lattice that in an alloy is interpolated linearly between calculated ones.", "barriers_from_the_first_layer_into_the_second_eV": {"r²SCAN": {"electrons": -0.034, "holes": 0.033}, "HSE06": {"electrons": -0.007, "holes": 0.029}, "dielectric-dependent hybrid": {"electrons": -0.024, "holes": -0.004}, "that hybrid with spin–orbit coupling": {"electrons": -0.024, "holes": -0.004}}, "calculated_alignment": "between straddling and staggered, as one barrier is under 0.1 eV", "layers": [{"material": "β-Al₀.₇₅In₀.₂₅GaO₃", "is_an_ordered_model_of_an_alloy": true, "strains_along_the_cell_vectors_in_the_plane_percent": [-0.5, -1.03], "principal_strains_in_the_plane_percent": [-1.35, -0.37], "strain_along_the_growth_percent": 0.04, "mean_bonds_A": {"In–O": 2.123, "Al–O": 1.941, "Ga–O in tetrahedra": 1.839}, "electronic_permittivity_r2scan": 3.48, "share_of_exact_exchange": 0.287, "orbitals_of_the_edges_r2scan": {"valence": {"O 2p": 0.982, "Ga 3d": 0.01}, "conduction": {"O 2s": 0.297, "O 2p": 0.073, "In 5s": 0.149, "Al 3s": 0.121, "Ga 4s": 0.346, "Ga 4p": 0.007}}, "gap_eV": {"r²SCAN": 3.396, "HSE06": 4.505, "dielectric-dependent hybrid": 5.611, "that hybrid with spin–orbit coupling": 5.611}, "structure_before_relaxing_A": {"symbols": ["O", "O", "O", "O", "O", "O", "O", "O", "O", "O", "O", "O", "In", "Al", "Al", "Al", "Ga", "Ga", "Ga", "Ga"], "cell": [[5.761, 0.0, 0.0], [-2.910677, 11.787965, 0.0], [0.0, 0.0, 3.052785]], "positions": [[0.153448, 1.945014, 0.0], [2.739896, 2.039318, 0.0], [0.036881, 5.846831, 0.0], [2.813442, 5.941134, 0.0], [0.110427, 9.748647, 0.0], [2.696875, 9.842951, 0.0], [4.26878, 0.047152, 1.526393], [1.565766, 3.854665, 1.526393], [4.152213, 3.948968, 1.526393], [-1.30189, 7.838997, 1.526393], [1.284557, 7.933301, 1.526393], [-1.418457, 11.740813, 1.526393], [2.962416, 4.007908, 0.0], [-0.112093, 7.780057, 0.0], [1.343246, 1.886074, 1.526393], [1.507077, 9.901891, 1.526393], [4.318034, 1.060917, 0.0], [-1.467711, 10.727048, 0.0], [-0.012373, 4.833066, 1.526393], [2.862695, 6.954899, 1.526393]]}, "structure_after_relaxing_A": {"symbols": ["O", "O", "O", "O", "O", "O", "O", "O", "O", "O", "O", "O", "In", "Al", "Al", "Al", "Ga", "Ga", "Ga", "Ga"], "cell": [[5.761, 0.0, 0.0], [-2.910677, 11.787965, 0.0], [0.0, 0.0, 3.038278]], "positions": [[0.15567, 1.786309, 0.0], [2.646833, 1.87023, 0.0], [0.089297, 5.988646, 0.0], [2.855061, 6.135891, 0.0], [0.125467, 9.745303, 0.0], [2.635508, 9.816922, 0.0], [4.25258, -0.062781, 1.519139], [1.442545, 3.737537, 1.519139], [4.34114, 3.902814, 1.519139], [-1.195755, 7.90896, 1.519139], [1.261718, 8.025501, 1.519139], [-1.470034, 11.704473, 1.519139], [2.950292, 4.026963, 0.0], [-0.058683, 7.853089, 0.0], [1.277378, 1.765216, 1.519139], [1.467244, 9.909195, 1.519139], [4.278548, 0.970982, 0.0], [-1.499971, 10.680133, 0.0], [0.042294, 4.949703, 1.519139], [2.906097, 7.164566, 1.519139]]}}, {"material": "β-Al₀.₅Ga₁.₅O₃", "is_an_ordered_model_of_an_alloy": true, "strains_along_the_cell_vectors_in_the_plane_percent": [0.0, 0.0], "principal_strains_in_the_plane_percent": [-0.0, 0.0], "strain_along_the_growth_percent": -0.35, "mean_bonds_A": {"Al–O": 1.939, "Ga–O": 1.987, "Ga–O in tetrahedra": 1.842}, "electronic_permittivity_r2scan": 3.55, "share_of_exact_exchange": 0.282, "orbitals_of_the_edges_r2scan": {"valence": {"O 2p": 0.984, "Ga 3d": 0.011}, "conduction": {"O 2s": 0.308, "O 2p": 0.046, "Al 3s": 0.074, "Ga 4s": 0.559, "Ga 4p": 0.012}}, "gap_eV": {"r²SCAN": 3.394, "HSE06": 4.526, "dielectric-dependent hybrid": 5.583, "that hybrid with spin–orbit coupling": 5.583}, "structure_before_relaxing_A": {"symbols": ["O", "O", "O", "O", "O", "O", "O", "O", "O", "O", "O", "O", "Al", "Al", "Ga", "Ga", "Ga", "Ga", "Ga", "Ga"], "cell": [[5.761, 0.0, 0.0], [-2.910677, 11.787965, 0.0], [0.0, 0.0, 3.007]], "positions": [[0.153448, 1.945014, 0.0], [2.739896, 2.039318, 0.0], [0.036881, 5.846831, 0.0], [2.813442, 5.941134, 0.0], [0.110427, 9.748647, 0.0], [2.696875, 9.842951, 0.0], [4.26878, 0.047152, 1.5035], [1.565766, 3.854665, 1.5035], [4.152213, 3.948968, 1.5035], [-1.30189, 7.838997, 1.5035], [1.284557, 7.933301, 1.5035], [-1.418457, 11.740813, 1.5035], [2.962416, 4.007908, 0.0], [-0.112093, 7.780057, 0.0], [1.343246, 1.886074, 1.5035], [1.507077, 9.901891, 1.5035], [4.318034, 1.060917, 0.0], [-1.467711, 10.727048, 0.0], [-0.012373, 4.833066, 1.5035], [2.862695, 6.954899, 1.5035]]}, "structure_after_relaxing_A": {"symbols": ["O", "O", "O", "O", "O", "O", "O", "O", "O", "O", "O", "O", "Al", "Al", "Ga", "Ga", "Ga", "Ga", "Ga", "Ga"], "cell": [[5.761, 0.0, 0.0], [-2.910677, 11.787965, 0.0], [0.0, 0.0, 2.996331]], "positions": [[0.148571, 1.977294, -0.0], [2.762828, 2.112978, -0.0], [0.02595, 5.896006, -0.0], [2.824373, 5.89196, 0.0], [0.087495, 9.674987, 0.0], [2.701752, 9.810671, 0.0], [4.266325, 0.030011, 1.498166], [1.598847, 3.895765, 1.498166], [4.111105, 3.992489, 1.498166], [-1.260782, 7.795476, 1.498166], [1.251476, 7.8922, 1.498166], [-1.416002, 11.757954, 1.498166], [2.954173, 4.044732, -0.0], [-0.10385, 7.743233, 0.0], [1.365793, 1.907407, 1.498166], [1.48453, 9.880558, 1.498166], [4.314434, 1.085655, -0.0], [-1.464111, 10.702311, 0.0], [-0.021219, 4.838561, 1.498166], [2.871541, 6.949404, 1.498166]]}}], "superlattice": {"thicknesses_A": {"β-Al₀.₅Ga₁.₅O₃": 10.5, "β-Al₀.₇₅In₀.₂₅GaO₃": 10.6}, "atoms_held": [2, 5, 9, 12, 16, 19, 22, 25, 29, 32, 36, 39, 44, 47, 50, 53, 58, 61, 64, 67, 71, 74, 78, 81, 85, 88, 93, 96, 100, 103, 107, 110, 113, 116, 121, 124, 127, 130, 135, 138], "structure_before_relaxing_A": {"symbols": ["O", "O", "O", "O", "O", "O", "O", "O", "O", "O", "O", "O", "O", "O", "O", "O", "O", "O", "O", "O", "O", "O", "O", "O", "O", "O", "O", "O", "O", "O", "O", "O", "O", "O", "O", "O", "O", "O", "O", "O", "O", "O", "Al", "Al", "Al", "Al", "Al", "Al", "Al", "Ga", "Ga", "Ga", "Ga", "Ga", "Ga", "Ga", "Ga", "Ga", "Ga", "Ga", "Ga", "Ga", "Ga", "Ga", "Ga", "Ga", "Ga", "Ga", "Ga", "Ga", "O", "O", "O", "O", "O", "O", "O", "O", "O", "O", "O", "O", "O", "O", "O", "O", "O", "O", "O", "O", "O", "O", "O", "O", "O", "O", "O", "O", "O", "O", "O", "O", "O", "O", "O", "O", "O", "O", "O", "O", "O", "O", "In", "In", "In", "Al", "Al", "Al", "Al", "Al", "Al", "Al", "Al", "Al", "Al", "Al", "Ga", "Ga", "Ga", "Ga", "Ga", "Ga", "Ga", "Ga", "Ga", "Ga", "Ga", "Ga", "Ga", "Ga"], "cell": [[5.761, 0.0, 0.0], [-2.910677, 11.787965, 0.0], [0.0, 0.0, 21.121132]], "positions": [[0.148571, 1.977294, -0.0], [0.148571, 1.977294, 2.996331], [0.148571, 1.977294, 5.992662], [0.148571, 1.977294, 8.988993], [2.762828, 2.112978, 2.996331], [2.762828, 2.112978, 5.992662], [2.762828, 2.112978, 8.988993], [0.02595, 5.896006, -0.0], [0.02595, 5.896006, 2.996331], [0.02595, 5.896006, 5.992662], [0.02595, 5.896006, 8.988993], [2.824373, 5.89196, 2.996331], [2.824373, 5.89196, 5.992662], [2.824373, 5.89196, 8.988993], [0.087495, 9.674987, -0.0], [0.087495, 9.674987, 2.996331], [0.087495, 9.674987, 5.992662], [0.087495, 9.674987, 8.988993], [2.701752, 9.810671, 2.996331], [2.701752, 9.810671, 5.992662], [2.701752, 9.810671, 8.988993], [4.266325, 0.030011, 1.498166], [4.266325, 0.030011, 4.494497], [4.266325, 0.030011, 7.490828], [1.598847, 3.895765, 1.498166], [1.598847, 3.895765, 4.494497], [1.598847, 3.895765, 7.490828], [1.598847, 3.895765, 10.487159], [4.111105, 3.992489, 1.498166], [4.111105, 3.992489, 4.494497], [4.111105, 3.992489, 7.490828], [-1.260782, 7.795476, 1.498166], [-1.260782, 7.795476, 4.494497], [-1.260782, 7.795476, 7.490828], [-1.260782, 7.795476, 10.487159], [1.251476, 7.8922, 1.498166], [1.251476, 7.8922, 4.494497], [1.251476, 7.8922, 7.490828], [-1.416002, 11.757954, 1.498166], [-1.416002, 11.757954, 4.494497], [-1.416002, 11.757954, 7.490828], [-1.416002, 11.757954, 10.487159], [2.954173, 4.044732, -0.0], [2.954173, 4.044732, 2.996331], [2.954173, 4.044732, 5.992662], [2.954173, 4.044732, 8.988993], [-0.10385, 7.743233, 2.996331], [-0.10385, 7.743233, 5.992662], [-0.10385, 7.743233, 8.988993], [1.365793, 1.907407, 1.498166], [1.365793, 1.907407, 4.494497], [1.365793, 1.907407, 7.490828], [1.48453, 9.880558, 1.498166], [1.48453, 9.880558, 4.494497], [1.48453, 9.880558, 7.490828], [1.48453, 9.880558, 10.487159], [4.314434, 1.085655, -0.0], [4.314434, 1.085655, 2.996331], [4.314434, 1.085655, 5.992662], [4.314434, 1.085655, 8.988993], [-1.464111, 10.702311, 2.996331], [-1.464111, 10.702311, 5.992662], [-1.464111, 10.702311, 8.988993], [-0.021219, 4.838561, 1.498166], [-0.021219, 4.838561, 4.494497], [-0.021219, 4.838561, 7.490828], [2.871541, 6.949404, 1.498166], [2.871541, 6.949404, 4.494497], [2.871541, 6.949404, 7.490828], [2.871541, 6.949404, 10.487159], [0.15567, 1.786309, 12.006297], [0.15567, 1.786309, 15.044575], [0.15567, 1.786309, 18.082854], [2.646833, 1.87023, 12.006297], [2.646833, 1.87023, 15.044575], [2.646833, 1.87023, 18.082854], [2.646833, 1.87023, 0.0], [0.089297, 5.988646, 12.006297], [0.089297, 5.988646, 15.044575], [0.089297, 5.988646, 18.082854], [2.855061, 6.135891, 12.006297], [2.855061, 6.135891, 15.044575], [2.855061, 6.135891, 18.082854], [2.855061, 6.135891, 0.0], [0.125467, 9.745303, 12.006297], [0.125467, 9.745303, 15.044575], [0.125467, 9.745303, 18.082854], [2.635508, 9.816922, 12.006297], [2.635508, 9.816922, 15.044575], [2.635508, 9.816922, 18.082854], [2.635508, 9.816922, 0.0], [1.341903, 11.725184, 10.487158], [1.341903, 11.725184, 13.525436], [1.341903, 11.725184, 16.563714], [1.341903, 11.725184, 19.601992], [1.442545, 3.737537, 13.525436], [1.442545, 3.737537, 16.563714], [1.442545, 3.737537, 19.601992], [4.34114, 3.902814, 10.487158], [4.34114, 3.902814, 13.525436], [4.34114, 3.902814, 16.563714], [4.34114, 3.902814, 19.601992], [-1.195755, 7.90896, 13.525436], [-1.195755, 7.90896, 16.563714], [-1.195755, 7.90896, 19.601992], [1.261718, 8.025501, 10.487158], [1.261718, 8.025501, 13.525436], [1.261718, 8.025501, 16.563714], [1.261718, 8.025501, 19.601992], [-1.470034, 11.704473, 13.525436], [-1.470034, 11.704473, 16.563714], [-1.470034, 11.704473, 19.601992], [2.950292, 4.026963, 12.006297], [2.950292, 4.026963, 15.044575], [2.950292, 4.026963, 18.082854], [-0.058683, 7.853089, 12.006297], [-0.058683, 7.853089, 15.044575], [-0.058683, 7.853089, 18.082854], [-0.058683, 7.853089, 0.0], [1.277378, 1.765216, 10.487158], [1.277378, 1.765216, 13.525436], [1.277378, 1.765216, 16.563714], [1.277378, 1.765216, 19.601992], [1.467244, 9.909195, 13.525436], [1.467244, 9.909195, 16.563714], [1.467244, 9.909195, 19.601992], [4.278548, 0.970982, 12.006297], [4.278548, 0.970982, 15.044575], [4.278548, 0.970982, 18.082854], [-1.499971, 10.680133, 12.006297], [-1.499971, 10.680133, 15.044575], [-1.499971, 10.680133, 18.082854], [-1.499971, 10.680133, 0.0], [0.042294, 4.949703, 10.487158], [0.042294, 4.949703, 13.525436], [0.042294, 4.949703, 16.563714], [0.042294, 4.949703, 19.601992], [2.906097, 7.164566, 13.525436], [2.906097, 7.164566, 16.563714], [2.906097, 7.164566, 19.601992]]}, "structure_after_relaxing_A": {"symbols": ["O", "O", "O", "O", "O", "O", "O", "O", "O", "O", "O", "O", "O", "O", "O", "O", "O", "O", "O", "O", "O", "O", "O", "O", "O", "O", "O", "O", "O", "O", "O", "O", "O", "O", "O", "O", "O", "O", "O", "O", "O", "O", "Al", "Al", "Al", "Al", "Al", "Al", "Al", "Ga", "Ga", "Ga", "Ga", "Ga", "Ga", "Ga", "Ga", "Ga", "Ga", "Ga", "Ga", "Ga", "Ga", "Ga", "Ga", "Ga", "Ga", "Ga", "Ga", "Ga", "O", "O", "O", "O", "O", "O", "O", "O", "O", "O", "O", "O", "O", "O", "O", "O", "O", "O", "O", "O", "O", "O", "O", "O", "O", "O", "O", "O", "O", "O", "O", "O", "O", "O", "O", "O", "O", "O", "O", "O", "O", "O", "In", "In", "In", "Al", "Al", "Al", "Al", "Al", "Al", "Al", "Al", "Al", "Al", "Al", "Ga", "Ga", "Ga", "Ga", "Ga", "Ga", "Ga", "Ga", "Ga", "Ga", "Ga", "Ga", "Ga", "Ga"], "cell": [[5.761, 0.0, 0.0], [-2.910677, 11.787965, 0.0], [0.0, 0.0, 21.121132]], "positions": [[0.170786, 1.868481, -0.079905], [0.151989, 1.962546, 2.97738], [0.148571, 1.977294, 5.992662], [0.185568, 1.88328, 9.049462], [2.757379, 2.107246, 2.983809], [2.762828, 2.112978, 5.992662], [2.738515, 2.071715, 9.027469], [0.050186, 5.948247, 0.010329], [0.024629, 5.902687, 2.993464], [0.02595, 5.896006, 5.992662], [0.049366, 5.944727, 8.966559], [2.816562, 5.89355, 2.987796], [2.824373, 5.89196, 5.992662], [2.820849, 5.90156, 9.012284], [0.10176, 9.701706, -0.058668], [0.089222, 9.674769, 2.989517], [0.087495, 9.674987, 5.992662], [0.092606, 9.694114, 8.983524], [2.696752, 9.815236, 2.981422], [2.701752, 9.810671, 5.992662], [2.706577, 9.800689, 9.00988], [4.262777, 0.02869, 1.481428], [4.266325, 0.030011, 4.494497], [4.274292, 0.036658, 7.495571], [1.583683, 3.881107, 1.486113], [1.598847, 3.895765, 4.494497], [1.592095, 3.887609, 7.488097], [1.522615, 3.794518, 10.364331], [4.104184, 3.997255, 1.522615], [4.111105, 3.992489, 4.494497], [4.11209, 3.989527, 7.4613], [-1.267296, 7.81444, 1.48547], [-1.260782, 7.795476, 4.494497], [-1.265655, 7.801893, 7.488108], [-1.23478, 7.850529, 10.489602], [1.256791, 7.913015, 1.480305], [1.251476, 7.8922, 4.494497], [1.255265, 7.903634, 7.489063], [-1.421871, 11.72707, 1.477887], [-1.416002, 11.757954, 4.494497], [-1.412703, 11.746249, 7.491851], [-1.44049, 11.752466, 10.50684], [2.934595, 4.018254, 0.053997], [2.94876, 4.036372, 3.00868], [2.954173, 4.044732, 5.992662], [2.937304, 4.019586, 8.9235], [-0.105376, 7.7559, 2.992096], [-0.10385, 7.743233, 5.992662], [-0.095539, 7.785647, 8.977074], [1.346696, 1.871749, 1.456934], [1.365793, 1.907407, 4.494497], [1.353649, 1.882223, 7.512488], [1.49814, 9.892962, 1.461429], [1.48453, 9.880558, 4.494497], [1.490006, 9.893346, 7.498857], [1.49683, 9.898079, 10.525718], [4.299354, 1.049084, -0.047985], [4.310174, 1.078189, 2.985212], [4.314434, 1.085655, 5.992662], [4.310526, 1.080282, 9.008896], [-1.462998, 10.699099, 2.992386], [-1.464111, 10.702311, 5.992662], [-1.46548, 10.708989, 9.003972], [-0.029471, 4.853057, 1.49012], [-0.021219, 4.838561, 4.494497], [-0.02581, 4.849066, 7.493311], [2.869853, 6.94735, 1.483783], [2.871541, 6.949404, 4.494497], [2.868598, 6.950465, 7.494503], [2.887781, 7.041352, 10.465794], [0.172875, 1.852644, 12.01016], [0.15567, 1.786309, 15.044575], [0.156887, 1.833336, 18.086306], [2.664139, 1.897618, 12.010178], [2.646833, 1.87023, 15.044575], [2.659209, 1.888062, 18.078436], [2.736195, 2.064522, -0.057475], [0.046604, 5.92458, 11.981285], [0.089297, 5.988646, 15.044575], [0.050626, 5.934691, 18.115049], [2.832003, 6.114596, 12.038452], [2.855061, 6.135891, 15.044575], [2.831297, 6.113192, 18.055601], [2.814678, 5.905692, -0.039244], [0.107122, 9.718603, 12.046181], [0.125467, 9.745303, 15.044575], [0.116196, 9.727584, 18.09768], [2.674196, 9.817227, 12.084338], [2.635508, 9.816922, 15.044575], [2.632412, 9.837953, 18.070556], [2.667059, 9.821281, -0.095915], [1.346726, 11.793741, 10.495199], [1.343838, 11.730823, 13.522214], [1.341903, 11.725184, 16.563714], [1.337935, 11.733904, 19.59981], [1.462473, 3.743759, 13.508723], [1.442545, 3.737537, 16.563714], [1.515277, 3.789532, 19.722237], [4.217116, 3.954431, 10.269869], [4.336545, 3.887175, 13.502634], [4.34114, 3.902814, 16.563714], [4.207533, 3.96147, 19.81742], [-1.192746, 7.884946, 13.528571], [-1.195755, 7.90896, 16.563714], [-1.232883, 7.843209, 19.604813], [1.249222, 7.935408, 10.495114], [1.254918, 8.013045, 13.530594], [1.261718, 8.025501, 16.563714], [1.262307, 7.980113, 19.594816], [-1.461997, 11.731209, 13.536881], [-1.470034, 11.704473, 16.563714], [-1.438909, 11.756304, 19.589331], [2.979867, 4.039707, 11.944069], [2.950292, 4.026963, 15.044575], [2.975572, 4.030615, 18.134381], [-0.079977, 7.803979, 11.999663], [-0.058683, 7.853089, 15.044575], [-0.074127, 7.814273, 18.100443], [-0.092738, 7.791187, -0.00628], [1.339811, 1.834339, 10.518339], [1.292192, 1.794739, 13.539847], [1.277378, 1.765216, 16.563714], [1.329658, 1.830106, 19.578274], [1.461422, 9.901494, 13.543287], [1.467244, 9.909195, 16.563714], [1.46123, 9.888151, 19.571681], [4.306845, 1.008124, 12.028314], [4.278548, 0.970982, 15.044575], [4.294026, 0.973586, 18.080004], [-1.478766, 10.707011, 12.022725], [-1.499971, 10.680133, 15.044575], [-1.496687, 10.687805, 18.089982], [-1.482027, 10.693546, -0.04037], [0.014971, 4.880392, 10.448939], [0.045169, 4.934053, 13.529255], [0.042294, 4.949703, 16.563714], [0.009973, 4.882757, 19.647612], [2.901673, 7.164904, 13.531469], [2.906097, 7.164566, 16.563714], [2.880774, 7.048976, 19.62797]]}}, "run_times": ["r²SCAN relaxation of a strained layer in the DFT code, 2 runs (20 atoms): 26 to 55 s each on 16 vCPUs (AMD EPYC, Intel Xeon).", "r²SCAN bands and permittivity of a strained layer in the DFT code, 2 runs (20 atoms): 60 to 141 s each on 16 vCPUs (AMD EPYC, Intel Xeon).", "r²SCAN, HSE06, dielectric-dependent hybrid and spin–orbit levels of a strained layer in the DFT code, 2 runs (20 atoms): 65 to 72 s each on 16 vCPUs (AMD EPYC).", "r²SCAN relaxation of the superlattice (140 atoms): 199 s on 16 vCPUs (Intel Xeon)."]}